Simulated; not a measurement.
{"material": "amorphous Al₆₈Mg₃₂ oxynitride with 18% N", "family": "silicate glasses and oxynitrides", "design": {"base": "Al", "second": "Mg", "second_percent": 32, "third": null, "third_percent": 0, "fourth": null, "fourth_percent": 0, "nitrogen": 18}, "nominal_atomic_percent": {"Al": 30.5, "Mg": 14.35, "N": 9.93, "O": 45.22}, "method": "One cell of this glass, which learned potentials quenched from the melt and DFT then relaxed. One cell's values scatter about the glass's. Springs kept the hot anions from pairing. So fast a quench leaves more disorder than a real glass has, and the composition may really crystallise or unmix. VASP then calculated the cells in r²SCAN+rVV10 at one k-point, without spin. A cell counts as relaxed if no force is over 0.15 eV/Å. A learned potential proposes how the ions follow a strain or a field, and directions in which it slides are pinned. That can leave one cell's modulus a fifth too high. The moduli are Voigt's averages, an upper bound. Neighbours are counted within 1.32 times the cation's usual distance to its three nearest anions, and their means are over the cations. The mean bond length averages each kind of bond's median. The formation energy is from the elements' crystals and molecules, whose runs had their own cutoff and k-meshes, with no correction. The electrons' responses are plain r²SCAN's. The spectrum is of independent electrons on a finer mesh, with the empty bands raised by HSE06's shift. Tauc's line is fitted where α is 30,000 to 200,000 per cm, and no gap is given where it ends well below the cells' lowest transitions. The index is at 633 nm, from ε∞ in a finite field, with that spectrum's dispersion.", "check_against_measurements": {"summary": "Against measurements on dense films and bulk glasses of oxides and oxynitrides, this method's mean error, and its root-mean-square error in a change, were: density 1% low and 5% (45 cases); Young's modulus 18% low and 21% (29 cases); index 1% high and 3% (34 cases); dielectric constant κ 3% low and 37% (76 cases); Tauc gap 13% low and 23% (31 cases, and 1 with no value). Over amorphous materials of all sorts, they were 1% high and 2% for 50 bond lengths, and 1% high and 13% for 53 coordination numbers. No formation energy or thermal conductivity was compared.", "properties": {"density": {"bar": "met", "least_change_taken_as_resolved": "12%"}, "Young's modulus": {"bar": "missed, with an error in a change of 21% (23% among films), against a bar of 11% and 64% for predicting no change", "least_change_taken_as_resolved": "26%"}, "refractive index": {"bar": "missed, with an error in a change of 4.1% among films, against a bar of 3.5% and 19% for predicting no change", "least_change_taken_as_resolved": "7%"}, "dielectric constant κ": {"bar": "missed, with an error in a change of 37% (45% among films), against a bar of 15% and 90% for predicting no change", "least_change_taken_as_resolved": "57%"}, "Tauc gap": {"bar": "missed, with an error in a change of 23%, against a bar of 9% and 39% for predicting no change", "least_change_taken_as_resolved": "26%"}, "mean bond length": {"bar": "missed, with an error in a change of 2.7% among films, against a bar of 2% and 22% for predicting no change", "least_change_taken_as_resolved": "4%"}, "mean coordination number": {"bar": "missed, with an error in a change of 13% (15% among films), against a bar of 10% and 69% for predicting no change", "least_change_taken_as_resolved": "17%"}}}, "atoms_in_the_cell": {"Al": 30, "Mg": 14, "N": 10, "O": 44}, "density_g_per_cm3": 3.091, "youngs_modulus_gpa": 163.499, "mean_coordination": 4.364, "mean_bond_length_angstrom": 1.892, "formation_energy_ev_per_atom": -2.763, "static_dielectric_constant": 9.919, "refractive_index": 1.755, "tauc_gap_ev": 4.441, "bulk_modulus_gpa": 114.955, "shear_modulus_gpa": 64.729, "electronic_dielectric_constant": 3.016, "hse06_gap_between_levels_at_gamma_ev": 4.616, "failures": [], "structure_from_the_learned_potential": {"cubic_cell_side_angstrom": 10.228, "positions_angstrom": {"Al": [[2.538, 4.567, 4.986], [1.681, 3.568, 9.991], [1.069, 7.868, 3.002], [2.54, 2.614, 2.559], [7.739, 9.194, 1.578], [0.527, 9.584, 0.175], [5.554, 3.313, 1.852], [6.363, 2.084, 4.562], [7.995, 0.935, 10.073], [8.057, 6.64, 9.999], [2.786, 0.989, 8.991], [5.002, 0.801, 1.027], [8.533, 2.734, 2.456], [4.989, 3.029, 8.987], [2.322, 8.738, 8.139], [7.802, 9.925, 7.28], [0.901, 6.52, 0.187], [3.714, 6.157, 9.391], [7.715, 7.329, 7.095], [3.854, 7.622, 4.153], [8.592, 6.028, 2.238], [2.516, 6.747, 6.637], [7.471, 2.51, 7.227], [10.184, 7.63, 8.131], [8.701, 3.773, 9.771], [9.974, 7.746, 5.439], [7.204, 8.052, 4.198], [6.376, 5.336, 8.056], [3.206, 4.017, 7.563], [3.825, 0.351, 3.758]], "Mg": [[10.188, 1.544, 8.01], [0.639, 0.5, 2.873], [3.258, 8.761, 1.167], [9.994, 2.531, 5.204], [7.932, 4.909, 5.092], [4.927, 0.569, 6.733], [1.647, 9.938, 5.667], [0.522, 5.006, 3.474], [5.747, 6.846, 1.798], [5.116, 5.035, 5.531], [8.792, 0.09, 4.688], [3.247, 5.53, 1.925], [5.501, 8.411, 9.037], [0.014, 4.687, 7.104]], "N": [[1.214, 8.118, 6.764], [3.458, 6.187, 5.209], [2.288, 5.334, 0.118], [8.134, 8.603, 5.755], [7.649, 7.427, 1.348], [6.866, 6.909, 8.724], [4.672, 4.824, 8.456], [1.278, 8.147, 9.563], [3.031, 2.759, 8.899], [8.246, 1.208, 8.327]], "O": [[0.287, 9.151, 4.156], [3.269, 9.183, 4.729], [7.482, 1.281, 5.729], [1.431, 2.626, 1.24], [8.768, 3.536, 6.378], [4.204, 2.213, 2.19], [1.329, 9.3, 1.75], [6.618, 10.225, 0.576], [9.449, 1.658, 3.49], [3.623, 3.601, 5.932], [1.934, 5.253, 7.422], [4.461, 7.349, 0.306], [8.235, 5.054, 0.669], [9.128, 10.0, 0.732], [5.559, 7.552, 3.708], [4.96, 1.097, 4.82], [3.543, 7.422, 8.043], [6.365, 3.759, 4.93], [9.721, 6.33, 9.333], [0.856, 4.122, 5.24], [1.094, 0.63, 9.333], [2.836, 7.356, 2.659], [5.663, 2.227, 7.585], [0.711, 6.721, 4.349], [0.19, 6.584, 1.87], [7.418, 3.956, 8.541], [5.662, 2.446, 0.265], [0.102, 3.524, 8.998], [5.142, 4.979, 1.929], [7.634, 9.513, 3.265], [9.374, 6.497, 6.764], [8.796, 8.689, 8.235], [2.252, 1.262, 3.664], [0.231, 0.95, 6.174], [4.45, 9.878, 2.283], [6.69, 5.933, 6.371], [8.534, 2.42, 0.7], [3.866, 0.085, 10.048], [8.988, 4.344, 3.045], [6.805, 2.409, 2.788], [3.028, 0.03, 7.497], [2.429, 4.272, 3.204], [6.107, 9.49, 7.555], [8.136, 6.55, 3.903]]}}, "structure_relaxed_by_dft": {"cubic_cell_side_angstrom": 10.231, "positions_angstrom": {"Al": [[2.537, 4.57, 4.986], [1.681, 3.569, 9.994], [1.072, 7.87, 3.009], [2.548, 2.616, 2.567], [7.739, 9.204, 1.58], [0.53, 9.581, 0.178], [5.565, 3.315, 1.853], [6.365, 2.074, 4.561], [8.003, 0.935, 10.078], [8.059, 6.644, 10.007], [2.786, 0.995, 8.992], [5.002, 0.801, 1.029], [8.539, 2.728, 2.455], [4.989, 3.034, 8.978], [2.313, 8.75, 8.147], [7.804, 9.927, 7.279], [0.899, 6.516, 0.197], [3.707, 6.155, 9.392], [7.725, 7.332, 7.104], [3.861, 7.623, 4.151], [8.591, 6.028, 2.242], [2.515, 6.764, 6.626], [7.473, 2.508, 7.227], [10.19, 7.628, 8.139], [8.699, 3.771, 9.776], [9.975, 7.753, 5.447], [7.218, 8.054, 4.2], [6.378, 5.339, 8.066], [3.197, 4.027, 7.562], [3.827, 0.341, 3.761]], "Mg": [[10.193, 1.54, 8.015], [0.646, 0.495, 2.88], [3.261, 8.766, 1.164], [9.999, 2.535, 5.205], [7.923, 4.906, 5.091], [4.924, 0.574, 6.736], [1.652, 9.944, 5.677], [0.519, 5.02, 3.483], [5.749, 6.859, 1.789], [5.117, 5.026, 5.545], [8.798, 0.089, 4.689], [3.25, 5.532, 1.933], [5.467, 8.379, 8.983], [0.012, 4.696, 7.1]], "N": [[1.213, 8.131, 6.772], [3.464, 6.189, 5.21], [2.292, 5.333, 0.122], [8.146, 8.607, 5.758], [7.656, 7.431, 1.355], [6.868, 6.913, 8.73], [4.668, 4.829, 8.455], [1.282, 8.139, 9.568], [3.021, 2.767, 8.894], [8.25, 1.207, 8.328]], "O": [[0.289, 9.161, 4.157], [3.263, 9.18, 4.729], [7.49, 1.277, 5.728], [1.439, 2.635, 1.244], [8.768, 3.539, 6.378], [4.211, 2.217, 2.192], [1.331, 9.3, 1.753], [6.626, 0.029, 0.606], [9.461, 1.656, 3.492], [3.614, 3.601, 5.935], [1.931, 5.271, 7.419], [4.456, 7.353, 0.298], [8.246, 5.055, 0.673], [9.132, 9.995, 0.724], [5.567, 7.56, 3.709], [4.966, 1.084, 4.821], [3.544, 7.437, 8.046], [6.361, 3.75, 4.932], [9.724, 6.336, 9.344], [0.854, 4.126, 5.243], [1.098, 0.613, 9.326], [2.839, 7.361, 2.656], [5.665, 2.232, 7.576], [0.713, 6.731, 4.361], [0.191, 6.583, 1.879], [7.415, 3.954, 8.548], [5.651, 2.456, 0.262], [0.1, 3.525, 9.002], [5.145, 4.986, 1.922], [7.65, 9.517, 3.269], [9.387, 6.502, 6.774], [8.802, 8.69, 8.229], [2.258, 1.259, 3.666], [0.235, 0.953, 6.178], [4.445, 9.878, 2.282], [6.697, 5.926, 6.377], [8.539, 2.42, 0.702], [3.858, 0.091, 10.055], [8.995, 4.338, 3.042], [6.813, 2.404, 2.791], [3.028, 0.033, 7.497], [2.433, 4.275, 3.208], [6.102, 9.492, 7.546], [8.138, 6.544, 3.907]]}}, "run_times": ["melt and quench on the learned potential PET-MAD-S 1.6 (with VASP's single points, to correct its pressure), 6 runs (96 to 98 atoms): 5,307 to 5,393 s each on 4 vCPUs (AMD EPYC).", "r²SCAN+rVV10 relaxation in VASP, 6 runs (96 to 98 atoms): 162 to 353 s each on 16 vCPUs (AMD EPYC, Intel Xeon).", "r²SCAN response to a field in VASP, 4 runs (96 to 98 atoms): 753 to 1,519 s each on 16 vCPUs (AMD EPYC).", "r²SCAN+rVV10 force constants in VASP, 4 runs (96 to 98 atoms): 373 to 791 s each on 16 vCPUs (AMD EPYC, Intel Xeon).", "r²SCAN+rVV10 elastic constants in VASP, 6 runs (96 to 98 atoms): 526 to 1,005 s each on 16 vCPUs (AMD EPYC, Intel Xeon).", "HSE06 levels in VASP, 4 runs (96 to 98 atoms): 101 to 155 s each on 16 vCPUs (AMD EPYC, Intel Xeon).", "r²SCAN optical spectrum in VASP, 4 runs (96 to 98 atoms): 291 to 430 s each on 16 vCPUs (AMD EPYC)."]}